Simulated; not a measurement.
{"formula": "RhGa", "space_group": "Pm-3m", "property": "relaxed structure and ground state", "method": {"name": "PBE0", "program": "dft", "in_general": "The crystal is relaxed with density functional theory in a plane-wave PAW code, using PBE0, a hybrid functional with a quarter of exact exchange, with spin. DFT starts from a learned potential's guess (PET-MAD or PET-OMat) where that lies near the starting structure, and from the starting structure too where the guess goes far. A few collinear magnetic orders are tried wherever a moment survives, and the relaxation keeps the starting symmetry unless such an order lowers it. All this is at 0 K, for perfectly ordered crystals, without zero-point energy, spin–orbit coupling, a Hubbard U or long-range dispersion forces. Here r²SCAN relaxes each crystal first and searches its magnetic orders. PBE0 then relaxes it again on a coarser k-mesh, and its energy is corrected to the usual mesh by the change that r²SCAN shows between the two. In HSE06, where we tested it, that leaves an error of about 2 meV per atom in an insulator, and up to 20 in a metal. Where both functionals give a crystal no moments and a gap of over 0.15 eV, and r²SCAN shows that the coarser mesh displaces its structure, that is corrected in the same way."}, "notes": ["PBE0 began from r²SCAN's result, and ran on a coarser k-mesh. Its energy is corrected to the usual mesh by the change that r²SCAN shows between the two, which in a metal leaves it uncertain by 5 to 20 meV per atom."], "values": {"volume_Å3_per_atom": 13.49, "density_g_per_cm3": 10.63, "formation_energy_eV_per_atom": -0.976, "band_gap_eV": 0.0, "magnetic_order": "none"}, "structure": {"cell": {"a": 2.999}, "sites": [["Rh", "1a", 0, 0, 0], ["Ga", "1b", 0.5, 0.5, 0.5]], "relaxed_in": "PBE0", "starting_structure": "a measured one from the Crystallography Open Database", "before_relaxation": {"space_group": "Pm-3m", "cell": {"a": 3.003}, "sites": [["Rh", "1a", 0, 0, 0], ["Ga", "1b", 0.5, 0.5, 0.5]]}}, "measured": ["Measured at an unlisted temperature: a = 3.003 Å (Schulz et al., Journal of Phase Equilibria, 1991; COD 1540930). The relaxed volume is 0.4% smaller."], "notes_on_the_results": {"notes": ["Relaxed RhGa: space group Pm-3m, 2 atoms in the primitive cell, 13.49 Å³ per atom, 10.63 g/cm³", "Neighbours: Rh has 8 Ga at 2.60 Å and 6 Rh at 3.00 Å. Ga has 8 Rh at 2.60 Å and 6 Ga at 3.00 Å.", "Formation energy: −0.976 eV per atom, from fcc Rh (space group Fm-3m) and α-Ga (space group Cmce).", "Magnetism: no moments. No lower state with moments came from a search in r²SCAN, or from a start with high spins in PBE0.", "r²SCAN had relaxed the crystal to 13.54 Å³ per atom.", "Band gap (PBE0): none, so it is a metal."]}, "run_times": {"this_calculation": ["r²SCAN single point, 6 runs (2 atoms): from 3 s (2,048 k-points, spin-polarised, light settings) to 7 s (8,788 k-points) on 4 vCPUs, summing to 29 s.", "r²SCAN relaxation, 2 runs (2 atoms): 4 s (3,456 k-points, 5 steps) and 8 s (8,788 k-points, 4 steps) on 4 vCPUs.", "PBE0 single point, 3 runs (2 atoms, 1,458 k-points): from 63 s to 2.0 min (spin-polarised) on 16 vCPUs, summing to 4.2 min.", "PBE0 relaxation (2 atoms, 1,458 k-points, 4 steps): 1.7 min on 16 vCPUs (AMD EPYC).", "Together these used 98 vCPU-minutes."]}}